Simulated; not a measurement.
{"material": "amorphous Si₆₇Ba₃₃ oxide", "family": "silicate glasses and oxynitrides", "design": {"base": "Si", "second": "Ba", "second_percent": 33, "third": null, "third_percent": 0, "fourth": null, "fourth_percent": 0, "nitrogen": 0}, "nominal_atomic_percent": {"Ba": 12.36, "O": 62.55, "Si": 25.09}, "method": "One cell of this glass, which learned potentials quenched from the melt and DFT then relaxed. One cell's values scatter about the glass's. Springs kept the hot anions from pairing. So fast a quench leaves more disorder than a real glass has, and the composition may really crystallise or unmix. VASP then calculated the cells in r²SCAN+rVV10 at one k-point, without spin. A cell counts as relaxed if no force is over 0.15 eV/Å. A learned potential proposes how the ions follow a strain or a field, and directions in which it slides are pinned. That can leave one cell's modulus a fifth too high. The moduli are Voigt's averages, an upper bound. Neighbours are counted within 1.32 times the cation's usual distance to its three nearest anions, and their means are over the cations. The mean bond length averages each kind of bond's median. The formation energy is from the elements' crystals and molecules, whose runs had their own cutoff and k-meshes, with no correction. The electrons' responses are plain r²SCAN's. The spectrum is of independent electrons on a finer mesh, with the empty bands raised by HSE06's shift. Tauc's line is fitted where α is 30,000 to 200,000 per cm, and no gap is given where it ends well below the cells' lowest transitions. The index is at 633 nm, from ε∞ in a finite field, with that spectrum's dispersion.", "check_against_measurements": {"summary": "Against measurements on dense films and bulk glasses of oxides and oxynitrides, this method's mean error, and its root-mean-square error in a change, were: density 1% low and 5% (45 cases); Young's modulus 18% low and 21% (29 cases); index 1% high and 3% (34 cases); dielectric constant κ 3% low and 37% (76 cases); Tauc gap 13% low and 23% (31 cases, and 1 with no value). Over amorphous materials of all sorts, they were 1% high and 2% for 50 bond lengths, and 1% high and 13% for 53 coordination numbers. No formation energy or thermal conductivity was compared.", "properties": {"density": {"bar": "met", "least_change_taken_as_resolved": "12%"}, "Young's modulus": {"bar": "missed, with an error in a change of 21% (23% among films), against a bar of 11% and 64% for predicting no change", "least_change_taken_as_resolved": "26%"}, "refractive index": {"bar": "missed, with an error in a change of 4.1% among films, against a bar of 3.5% and 19% for predicting no change", "least_change_taken_as_resolved": "7%"}, "dielectric constant κ": {"bar": "missed, with an error in a change of 37% (45% among films), against a bar of 15% and 90% for predicting no change", "least_change_taken_as_resolved": "57%"}, "Tauc gap": {"bar": "missed, with an error in a change of 23%, against a bar of 9% and 39% for predicting no change", "least_change_taken_as_resolved": "26%"}, "mean bond length": {"bar": "missed, with an error in a change of 2.7% among films, against a bar of 2% and 22% for predicting no change", "least_change_taken_as_resolved": "4%"}, "mean coordination number": {"bar": "missed, with an error in a change of 13% (15% among films), against a bar of 10% and 69% for predicting no change", "least_change_taken_as_resolved": "17%"}}}, "atoms_in_the_cell": {"Ba": 12, "O": 62, "Si": 25}, "density_g_per_cm3": 3.613, "youngs_modulus_gpa": 51.782, "mean_coordination": 5.081, "mean_bond_length_angstrom": 2.18, "formation_energy_ev_per_atom": -3.12, "static_dielectric_constant": 8.264, "refractive_index": 1.617, "tauc_gap_ev": 6.224, "bulk_modulus_gpa": 44.43, "shear_modulus_gpa": 19.829, "electronic_dielectric_constant": 2.575, "hse06_gap_between_levels_at_gamma_ev": 5.566, "failures": [], "structure_from_the_learned_potential": {"cubic_cell_side_angstrom": 11.56, "positions_angstrom": {"Ba": [[4.417, 3.528, 9.976], [7.872, 1.463, 10.18], [10.644, 11.246, 4.415], [10.85, 0.111, 0.302], [3.467, 0.056, 4.583], [5.49, 7.774, 10.07], [6.456, 5.653, 6.748], [3.077, 11.373, 8.908], [8.703, 9.016, 8.183], [9.54, 3.469, 2.605], [3.027, 7.802, 4.836], [6.588, 9.438, 4.041]], "O": [[1.473, 9.685, 5.898], [6.974, 3.674, 4.717], [9.075, 8.929, 4.133], [0.867, 6.514, 9.729], [3.682, 8.36, 0.522], [6.207, 7.134, 1.669], [11.475, 9.93, 1.997], [1.268, 1.228, 4.336], [3.808, 6.418, 2.418], [11.269, 5.103, 0.145], [9.9, 11.284, 9.484], [2.381, 1.584, 1.962], [4.28, 4.201, 7.33], [7.383, 9.626, 10.207], [4.85, 1.569, 0.925], [11.262, 1.662, 2.294], [10.567, 5.347, 7.052], [1.775, 8.009, 2.313], [0.025, 7.744, 0.383], [4.881, 2.41, 3.463], [9.772, 2.828, 0.111], [2.048, 7.95, 7.848], [7.681, 6.449, 9.008], [3.539, 6.249, 9.42], [0.713, 5.837, 5.001], [8.754, 1.692, 4.579], [3.386, 10.953, 0.828], [5.793, 0.003, 2.971], [2.194, 3.754, 5.628], [6.961, 2.483, 2.277], [6.514, 8.244, 7.1], [1.887, 5.421, 7.54], [10.95, 2.783, 7.628], [2.799, 1.506, 10.863], [8.689, 3.559, 6.536], [8.127, 11.325, 0.602], [11.009, 3.619, 5.175], [4.273, 0.793, 6.803], [0.319, 9.839, 8.371], [8.073, 6.094, 0.061], [1.126, 3.679, 3.227], [8.562, 6.639, 2.634], [4.573, 9.446, 8.488], [11.28, 7.837, 6.635], [10.264, 11.244, 6.875], [0.228, 3.194, 10.017], [0.576, 0.831, 8.698], [5.584, 6.82, 4.332], [6.807, 1.799, 6.572], [5.668, 1.289, 8.933], [4.625, 9.521, 5.78], [2.084, 2.892, 8.143], [9.7, 6.489, 4.953], [9.494, 4.675, 9.824], [6.44, 10.868, 7.198], [4.176, 9.35, 2.884], [5.826, 4.799, 2.611], [2.117, 6.171, 0.455], [5.816, 9.83, 0.713], [8.161, 8.664, 0.983], [10.977, 7.464, 2.937], [6.889, 4.163, 10.157]], "Si": [[7.803, 7.119, 1.269], [4.32, 9.701, 1.344], [7.993, 5.324, 10.108], [3.287, 1.03, 0.722], [2.723, 4.072, 7.14], [9.537, 7.504, 3.663], [5.678, 1.405, 2.322], [1.123, 1.989, 2.953], [0.599, 2.457, 8.64], [0.908, 8.906, 7.153], [10.545, 3.919, 10.811], [10.272, 3.813, 6.629], [2.872, 7.247, 1.393], [5.755, 0.828, 7.387], [2.163, 6.543, 8.703], [5.386, 6.337, 2.84], [0.649, 6.373, 11.319], [5.464, 9.487, 7.157], [0.931, 4.203, 4.743], [11.009, 6.417, 5.918], [10.958, 11.255, 8.287], [0.226, 8.399, 1.89], [7.846, 2.49, 5.575], [7.412, 9.957, 0.207], [6.128, 3.439, 3.363]]}}, "structure_relaxed_by_dft": {"cubic_cell_side_angstrom": 11.538, "positions_angstrom": {"Ba": [[4.407, 3.499, 9.944], [7.839, 1.416, 10.127], [10.619, 11.256, 4.411], [10.824, 0.128, 0.339], [3.393, 11.513, 4.545], [5.481, 7.755, 10.054], [6.478, 5.647, 6.729], [3.059, 11.383, 8.794], [8.729, 8.933, 8.223], [9.512, 3.503, 2.558], [3.043, 7.736, 4.851], [6.567, 9.444, 4.061]], "O": [[1.508, 9.698, 5.891], [6.949, 3.65, 4.717], [9.047, 8.948, 4.121], [0.837, 6.535, 9.717], [3.66, 8.332, 0.52], [6.191, 7.11, 1.631], [11.492, 9.936, 2.053], [1.264, 1.28, 4.341], [3.81, 6.37, 2.401], [11.211, 5.108, 0.151], [9.88, 11.21, 9.504], [2.349, 1.583, 1.935], [4.293, 4.21, 7.311], [7.354, 9.657, 10.168], [4.811, 1.578, 0.895], [11.218, 1.695, 2.308], [10.561, 5.369, 7.05], [1.775, 7.972, 2.342], [0.019, 7.76, 0.404], [4.846, 2.411, 3.445], [9.781, 2.787, 0.077], [2.045, 7.906, 7.805], [7.642, 6.411, 9.026], [3.521, 6.233, 9.423], [0.711, 5.862, 4.982], [8.768, 1.713, 4.564], [3.371, 10.916, 0.869], [5.71, 11.521, 2.928], [2.222, 3.799, 5.588], [6.937, 2.451, 2.273], [6.512, 8.218, 7.126], [1.859, 5.364, 7.572], [10.944, 2.794, 7.612], [2.753, 1.455, 10.81], [8.685, 3.585, 6.52], [8.109, 11.305, 0.633], [11.002, 3.641, 5.161], [4.286, 0.817, 6.7], [0.355, 9.827, 8.367], [8.092, 6.025, 0.088], [1.138, 3.712, 3.194], [8.528, 6.641, 2.645], [4.566, 9.446, 8.496], [11.258, 7.863, 6.605], [10.245, 11.213, 6.884], [0.282, 3.245, 9.981], [0.548, 0.837, 8.717], [5.589, 6.813, 4.318], [6.851, 1.793, 6.591], [5.61, 1.277, 8.895], [4.611, 9.471, 5.79], [2.109, 2.834, 8.083], [9.655, 6.503, 4.964], [9.479, 4.64, 9.779], [6.431, 10.848, 7.165], [4.184, 9.265, 2.886], [5.853, 4.79, 2.605], [2.084, 6.149, 0.47], [5.801, 9.793, 0.7], [8.152, 8.629, 0.935], [10.945, 7.457, 2.949], [6.889, 4.094, 10.174]], "Si": [[7.792, 7.091, 1.256], [4.315, 9.661, 1.351], [7.979, 5.272, 10.108], [3.253, 1.01, 0.703], [2.734, 4.055, 7.116], [9.502, 7.512, 3.667], [5.629, 1.4, 2.3], [1.116, 2.022, 2.944], [0.617, 2.458, 8.62], [0.924, 8.903, 7.133], [10.54, 3.908, 10.773], [10.271, 3.834, 6.618], [2.86, 7.217, 1.401], [5.747, 0.83, 7.342], [2.142, 6.521, 8.7], [5.389, 6.323, 2.822], [0.622, 6.378, 11.311], [5.462, 9.462, 7.163], [0.941, 4.228, 4.713], [10.985, 6.435, 5.903], [10.932, 11.221, 8.301], [0.235, 8.396, 1.92], [7.855, 2.498, 5.57], [7.395, 9.944, 0.202], [6.111, 3.422, 3.358]]}}, "run_times": ["melt and quench on the learned potential PET-MAD-S 1.6 (with VASP's single points, to correct its pressure), 5 runs (99 to 101 atoms): 7,138 to 9,799 s each on 4 vCPUs (AMD EPYC).", "r²SCAN+rVV10 relaxation in VASP, 6 runs (99 to 101 atoms): 345 to 860 s each on 16 vCPUs (AMD EPYC, Intel Xeon).", "r²SCAN response to a field in VASP, 4 runs (99 to 101 atoms): 882 to 2,048 s each on 16 vCPUs (AMD EPYC, Intel Xeon).", "r²SCAN+rVV10 force constants in VASP, 4 runs (99 to 101 atoms): 624 to 961 s each on 16 vCPUs (AMD EPYC, Intel Xeon).", "r²SCAN+rVV10 elastic constants in VASP, 6 runs (99 to 101 atoms): 666 to 1,556 s each on 16 vCPUs (AMD EPYC, Intel Xeon).", "HSE06 levels in VASP, 4 runs (99 to 101 atoms): 174 to 267 s each on 16 vCPUs (AMD EPYC, Intel Xeon).", "r²SCAN optical spectrum in VASP, 4 runs (99 to 101 atoms): 443 to 633 s each on 16 vCPUs (AMD EPYC, Intel Xeon).", "melt and quench on the learned potential PET-MAD-S 1.6 (101 atoms): 3,402 s on 4 vCPUs (Intel Xeon)."]}